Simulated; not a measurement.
{"formula": "La2Br5Cl", "space_group": "Pm", "property": "relaxed structure and formation energy", "method": {"name": "r²SCAN+rVV10", "program": "dft"}, "notes": ["A learned potential took the relaxation's first steps, and DFT finished it. No distortion of lower symmetry was looked for, except any that an order of spins or orbitals brings, so the crystal may be unstable against one.", "The hull is built from a list of measured and predicted phases of these elements, in the same method. Most of those were relaxed by a learned potential and then loosely by DFT, which in a few left the potential's cell as it was.", "A label such as La1 counts that element's sites, in the structure's order.", "The formation energy is relative to double hcp La, solid Br₂ and Cl₂ molecules.", "Our list of phases has no other structure of this formula, so none was compared.", "The gap of a halide in r²SCAN+rVV10 is typically 25 to 35% too narrow, by our tests."], "structure": {"cell": {"a": 7.79, "b": 4.481, "c": 7.859, "beta": 118.46}, "sites": [["La", "1a", 0, 0, 0], ["La", "1b", 0.3306, 0.5, 0.6677], ["Br", "1a", 0.044, 0, 0.428], ["Br", "1a", 0.3721, 0, 0.953], ["Br", "1a", 0.5893, 0, 0.63], ["Br", "1b", 0.2841, 0.5, 0.2523], ["Br", "1b", 0.7501, 0.5, 0.0384], ["Cl", "1b", 0.9864, 0.5, 0.7472]], "relaxed_in": "r²SCAN+rVV10", "before_relaxation": {"source": "a calculated one from the Open Quantum Materials Database", "space_group": "Pm", "cell": {"a": 7.954, "b": 4.482, "c": 8.002, "beta": 118.94}, "sites": [["La", "1a", 0, 0, 0], ["La", "1b", 0.3291, 0.5, 0.671], ["Br", "1a", 0.0487, 0, 0.4303], ["Br", "1a", 0.3693, 0, 0.9537], ["Br", "1a", 0.5839, 0, 0.6363], ["Br", "1b", 0.2799, 0.5, 0.2536], ["Br", "1b", 0.7534, 0.5, 0.0386], ["Cl", "1b", 0.9852, 0.5, 0.7489]]}}, "values": {"formation_energy_eV_per_atom": -2.393, "energy_above_hull_meV_per_atom": 4, "cohesive_energy_eV_per_atom": 4.54, "band_gap_eV": 3.67, "gap_is_direct": true, "least_direct_gap_eV": 3.67, "density_g_per_cm3": 4.91, "volume_Å3_per_atom": 30.15, "magnetic_order": "none", "dimensions_of_bonding": 3, "is_polar": true, "nearest_neighbours_Å": {"La–Cl": 2.96, "La–Br": 3.08}, "neighbours": {"La1": "2 Cl at 2.96 Å and 7 Br at 3.08 to 3.21 Å [LaCl₂Br₇ tricapped trigonal prism]", "La2": "1 Cl at 3.03 Å and 8 Br at 3.08 to 3.18 Å [LaClBr₈ tricapped trigonal prism]", "Br1, Br3, Br4 and Br5": "3 La at 3.08 to 3.21 Å", "Br2": "3 La (2 at 3.08 and 1 at 3.09 Å)", "Cl": "3 La (2 at 2.96 and 1 at 3.03 Å)"}, "lowest_mixture_of_other_formulas": [{"formula": "LaBr3", "space_group": "P6_3/m", "share_of_atoms": 0.5, "formation_energy_eV_per_atom": -2.301, "structure_is_from": "the Materials Project"}, {"formula": "LaBr2Cl", "space_group": "P2_1/m", "share_of_atoms": 0.5, "formation_energy_eV_per_atom": -2.493, "structure_is_from": "OQMD"}], "energy_above_that_mixture_meV_per_atom": 4}, "notes_on_the_results": {"notes": ["Through its 7 Br and 2 Cl, La1 shares faces with 2 La, and edges with 6 La. Through its 8 Br and 1 Cl, La2 shares faces with 2 La, and edges with 6 La.", "The relaxed crystal is itself among the listed phases, one from OQMD.", "No moments survive from a start with parallel spins.", "The band gap is direct, at Γ."], "on_the_method": {"known_error": "On compounds with a large volume per atom in our tests, it missed measured formation enthalpies by 0.06 eV per atom and volumes by 1.7% on average. Its competing phases and elements may have used any of our builds. Put on one zero, their energies agreed within 0.13 meV per atom in nine of ten, but about one magnetic run in fifty ended in another state."}}, "run_times": {"relaxation_and_ground_state": ["The learned potential PET-MAD, first guess at the structure, which DFT may not use (8 atoms): 13 s on 4 vCPUs (Intel Xeon).", "r²SCAN+rVV10 single point, 2 runs (8 atoms): 12 s (45 k-points, spin-polarised) and 24 s (150 k-points) on 4 vCPUs.", "r²SCAN+rVV10 relaxation (8 atoms, 45 k-points, 5 steps): 7 s on 16 vCPUs (AMD EPYC).", "r²SCAN+rVV10 single point with band energies (8 atoms, 45 k-points, bands at 100 k-points): 7 s on 16 vCPUs (AMD EPYC).", "r²SCAN+rVV10 single point with band energies (8 atoms, 45 k-points, bands at 29 k-points): 9 s on 4 vCPUs (AMD EPYC).", "Together these used 7.6 vCPU-minutes."]}}